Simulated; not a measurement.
{"formula": "Rb3SbH2", "space_group": "P-1", "property": "Mössbauer parameters", "of": {"nucleus": "121Sb"}, "method": {"name": "r²SCAN+rVV10", "program": "dft", "known_error": "In our tests its isomer shifts missed 16 measured ones by 0.5 mm/s on average, and its quadrupole couplings missed 83 measured ones of various elements, three of them Sb's, by 10% in the median."}, "notes": ["The parameters are for atoms at rest. Velocities are for the γ ray of 37.13 keV. The coupling is eQVzz, for the ground level's tabulated quadrupole moment Q of −543 mb (Stone, IAEA, INDC(NDS)-0833, 2021).", "The isomer shift is against InSb, from the density at the nucleus by a straight line that is fitted to the measured shifts of 16 sites. In our tests that line put InSb itself at +0.47 mm/s, and not at zero. How well it ranks similar crystals hasn't been tested.", "Spin–orbit coupling is left out, which can move the gradients at and beside Sb. In our tests it moved some heavy elements' by next to nothing, and Bi's in Bi₂Se₃ by over half.", "The remaining notes are on the crystal's structure and ground state.", "The gap in r²SCAN+rVV10 is typically 20 to 30% too narrow, by our tests."], "structure": {"cell": {"a": 4.889, "b": 5.752, "c": 13.694, "alpha": 93.73, "beta": 90.34, "gamma": 89.98}, "sites": [["Rb", "2i", 0.2465, 0.2638, 0.0926], ["Rb", "2i", 0.2488, 0.7891, 0.39], ["Rb", "2i", 0.2521, 0.6899, 0.6476], ["Sb", "2i", 0.2478, 0.2193, 0.8176], ["H", "2i", 0.2498, 0.277, 0.4678], ["H", "2i", 0.3955, 0.776, 0.1823]], "relaxed_in": "r²SCAN+rVV10", "starting_structure": "a calculated one from the Alexandria database"}, "values": {"sites": {"Sb": {"isomer_shift_mm_per_s": 0.65, "quadrupole_coupling_mm_per_s": -19.0, "Vzz_1e21_V_per_m2": 43.3, "asymmetry": 0.06, "Vzz_axis": "along a (towards a neighbouring H)"}}}, "ground_state": {"method": "r²SCAN+rVV10", "program": "dft", "energy_above_hull_meV_per_atom": 26, "magnetic_order": "none"}, "notes_on_the_results": {"notes": ["By Löwdin's projections, Sb's valence shell holds 1.72 s and 4.34 p electrons, of which the p orbital along the axis of Vzz holds 0.94 electrons, and the two across it 1.70 each on average. These counts move charge from anions to cations, so they compare only between sites with like neighbours, and to about 0.03 electron. In our tests such counts followed large changes of a gradient, but not always those of about 10%. In a few test crystals an s electron was worth about −19 mm/s of shift, and a p electron +1."]}, "run_times": {"this_property": ["r²SCAN+rVV10 single point with electric field gradients (12 atoms, 100 k-points): 14 s on 16 vCPUs (Intel Xeon).", "r²SCAN+rVV10 single point (12 atoms, 100 k-points): 13 s on 16 vCPUs (Intel Xeon).", "Together these used 7.2 vCPU-minutes."]}}